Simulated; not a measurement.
{"formula": "C14H16CuN4O5", "space_group": "P-1", "property": "magnetic ground state among collinear orders", "method": {"name": "r²SCAN+rVV10", "program": "dft", "known_error": "On insulators without a U in our tests, it told rightly whether a magnet has a net moment or is an antiferromagnet in 124 of 135, missed measured ordered moments by 0.4 μB on average, and gave an order to 9 of 22 that really have none. Its competing phases and elements may have used any of our builds. Put on one zero, their energies agreed within 0.13 meV per atom in nine of ten, but about one magnetic run in fifty ended in another state."}, "notes": ["The moments are spins alone, and a site's is that within a sphere whose radius is about 0.4 of its atom's shortest bond.", "A label such as O1 counts that element's sites, in the structure's order.", "r²SCAN binds monovalent Cu in oxides too weakly against divalent Cu and the metal, by about 0.1 eV for each Cu atom in our test against measurement. So it makes Cu₂O unstable against CuO and Cu, though the real one is stable.", "Without a U, the gap in r²SCAN+rVV10 of a compound with moments on an open d shell can be several times too narrow."], "caution": "Some of these results are doubtful; see the notes after them.", "values": {"magnetic_order": "antiferromagnetic", "kind_of_order_is_decided_in_this_method": true, "net_moment_μB_per_formula_unit": 0.0, "site_moments_μB": {"Cu": [0.67, -0.67], "O1": [0.05, -0.05], "O2": [0.06, -0.06], "O3": [0.05, -0.05], "O4": [0.05, -0.05]}, "list_of_orders": [{"order": "spins opposed in all of the Cu–Cu pairs at 2.53 Å, none at 7.13 Å, none at 8.67 Å and none at 8.89 Å", "energy_meV_per_magnetic_atom": -24}, {"order": "spins opposed in all of the Cu–Cu pairs at 2.53 Å, all at 7.13 Å, none at 8.67 Å and all at 8.89 Å", "energy_meV_per_magnetic_atom": -24}, {"order": "spins opposed in all of the Cu–Cu pairs at 2.53 Å, none at 7.13 Å, none at 8.67 Å and all at 8.89 Å", "energy_meV_per_magnetic_atom": -24}, {"order": "spins opposed in all of the Cu–Cu pairs at 2.53 Å, all at 7.13 Å, none at 8.67 Å and none at 8.89 Å", "energy_meV_per_magnetic_atom": -24}, {"order": "the ground state's order (spins opposed in all of the Cu–Cu pairs at 2.53 Å, all at 7.13 Å, all at 8.67 Å and all at 8.89 Å)", "energy_meV_per_magnetic_atom": -24}, {"order": "parallel spins", "energy_meV_per_magnetic_atom": 0}]}, "structure": {"cell": {"a": 8.115, "b": 9.372, "c": 11.15, "alpha": 70.5, "beta": 82.18, "gamma": 79.93}, "sites": [["N", "2i", 0.1259, 0.3402, 0.1169], ["N", "2i", 0.1527, 0.0033, 0.7723], ["N", "2i", 0.1623, 0.5929, 0.0594], ["N", "2i", 0.278, 0.4064, 0.2448], ["H", "2i", 0.0209, 0.482, 0.6053], ["H", "2i", 0.0338, 0.3708, 0.0557], ["H", "2i", 0.1253, 0.2386, 0.1872], ["H", "2i", 0.1394, 0.2366, 0.7219], ["H", "2i", 0.1507, 0.5012, 0.7156], ["H", "2i", 0.1735, 0.7689, 0.8373], ["H", "2i", 0.2105, 0.2314, 0.9354], ["H", "2i", 0.2317, 0.5115, 0.5574], ["H", "2i", 0.2451, 0.9829, 0.109], ["H", "2i", 0.3343, 0.2797, 0.4782], ["H", "2i", 0.3813, 0.752, 0.2065], ["H", "2i", 0.4531, 0.1516, 0.2363], ["H", "2i", 0.4637, 0.7451, 0.6033], ["H", "2i", 0.4474, 0.9946, 0.6374], ["H", "2i", 0.4755, 0.96, 0.2383], ["H", "2i", 0.5135, 0.3263, 0.5289], ["Cu", "2i", 0.0626, 0.0073, 0.5959], ["C", "2i", 0.0712, 0.7104, 0.5712], ["C", "2i", 0.1204, 0.5398, 0.6166], ["C", "2i", 0.1636, 0.1302, 0.7988], ["C", "2i", 0.1785, 0.869, 0.8638], ["C", "2i", 0.1895, 0.4505, 0.1411], ["C", "2i", 0.2023, 0.1264, 0.9173], ["C", "2i", 0.212, 0.854, 0.9872], ["C", "2i", 0.2247, 0.987, 0.0136], ["C", "2i", 0.2328, 0.7001, 0.0823], ["C", "2i", 0.2853, 0.0219, 0.3724], ["C", "2i", 0.3234, 0.6677, 0.187], ["C", "2i", 0.3415, 0.5152, 0.2664], ["C", "2i", 0.4538, 0.0333, 0.2985], ["C", "2i", 0.4538, 0.3242, 0.4478], ["O", "2i", -0.0015, 0.7688, 0.4692], ["O", "2i", 0.1102, 0.7837, 0.6376], ["O", "2i", 0.1642, 0.015, 0.3143], ["O", "2i", 0.274, 0.0216, 0.4862], ["O", "2i", 0.4288, 0.4817, 0.3679]], "relaxed_in": "r²SCAN+rVV10", "starting_structure": "a measured one from the Crystallography Open Database"}, "ground_state": {"method": "r²SCAN+rVV10", "program": "dft", "energy_above_hull_meV_per_atom": 190}, "notes_on_the_results": {"notes": ["By their coarse meshes of k-points, the list's energies can be several meV off.", "Some of its opposed spins lie within one molecule or ion, so they may only be paired there, with no long-range order.", "Spins are opposed in all of the Cu–Cu pairs at 2.54 Å. The spins form alternating (102) layers, 2.3 Å apart.", "This is the lowest state found from 17 collinear starts. The list's distances and energies, per Cu, are from rougher runs with fewer k-points, on the structure relaxed from parallel spins. With the two compared states relaxed and with the full k-points, this state lies 24 meV per Cu below parallel spins. The list leaves out further states, from −24 up."]}}